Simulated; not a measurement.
{"formula": "Rh8Pd", "space_group": "I4/mmm", "property": "orbital make-up of the electronic states", "method": {"name": "r²SCAN, with Löwdin's projections of the states", "program": "our DFT code", "known_error": "In our tests on 61 crystals, our DFT code and VASP agreed within 0.05 eV on a centre and 1 point on a share nine times in ten, but another choice of orbitals often changes a share by 10 to 60% of itself, and typically moves a centre by 0.1 eV, or by 0.3 for an early metal's d and 0.7 for a metal's p."}, "notes": ["Our DFT code projects the states on free atoms' orbitals, made orthogonal by Löwdin's method, and our own script averages over energy, so counts and shares are approximate.", "A shell's centre is the mean energy of the middle 80% of its filled states, over all its element's atoms, and its marks are the means around their 10% and 90% points. Its count includes its share of the bonds, so a formally empty shell has one too.", "Energies are from the Fermi level, and states are counted down to −12 eV. A shell may have gaps between its marks, so its centre is a mean and needn't be a level. Weight in a distant band can pull a mark far out, and the centre too.", "Densities of states are of both spins, and are converged to about 5%, except beside narrow peaks and in dips. Those at the Fermi level are averaged over about 0.1 eV, so beside a steep edge they take in its tail.", "The rest of the states lies in shells that aren't named, such as most elements' outer s, or in no orbital, as between the atoms. Most metals' empty p shells aren't projected on, so their neighbours' counts and shares take in part of that weight."], "structure": {"cell": {"a": 8.09, "c": 3.809}, "sites": [["Rh", "8h", 0.3304, 0.3304, 0], ["Rh", "8i", 0.3361, 0, 0], ["Pd", "2a", 0, 0, 0]], "relaxed_in": "r²SCAN", "starting_structure": "a calculated one from the Alexandria database"}, "values": {"filled_shells": {"Rh 4d": {"electrons_per_atom": 8.1, "centre_eV": -3.1, "lower_mark_eV": -5.5, "upper_mark_eV": -0.7}, "Pd 4d": {"electrons_per_atom": 9.1, "centre_eV": -3.54, "lower_mark_eV": -5.6, "upper_mark_eV": -1.2}}, "states_at_the_fermi_level_per_eV_per_atom": 1.4, "mean_states_per_eV_per_atom_in_ranges_from_the_fermi_level": {"−1.5 to 0 eV": 1.27, "−0.3 to 0 eV": 1.2, "0 to 0.3 eV": 1.64, "0 to 1.5 eV": 1.01}, "shares_at_the_fermi_level_percent": {"Rh 4d": 90, "Pd 4d": 5, "the rest": 4}, "states_at_the_fermi_level_per_eV_per_atom_of_its_element": {"Rh 4d": 1.42, "Pd 4d": 0.68}}, "ground_state": {"method": "r²SCAN", "program": "our DFT code", "energy_above_hull_meV_per_atom": 35, "magnetic_order": "none"}, "notes_on_the_results": {"notes": ["Within 1.5 eV of the Fermi level the density of states, per eV and atom and averaged over about 0.1 eV, is highest (2.08) at +0.35 eV. It stays above half of that from −0.33 to +0.68 eV. Within 1.5 eV of the Fermi level it is lowest (0.22) at +1.35 eV."]}, "run_times": {"this_property": ["Our DFT code, r²SCAN single point with density of states (9 atoms, 10×10×10 k-mesh, 19×19×19 k-mesh for the density of states): 26 s on 16 vCPUs (AMD EPYC)."]}}